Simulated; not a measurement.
{"subject": "A step of wet etching: the Si–N bond of Si(NH₂)₂(OH)–NH₂, attacked in water by water, helped by NH₃, with 3 further water molecules", "context": "The cluster is a free molecule that stands for one site of silicon nitride, with no lattice to hold it. The etchant is met in ammonia and the SC-1 clean. Clusters and etchants are crossed systematically, so this needn't be a workable etch, and one step's rate isn't a film's etch rate.", "cluster_smiles": "N[Si:1](N)(O)[NH2:2]", "etchant_smiles": "[OH2:3].N", "numbered_atoms": "1 is the centre, 2 leaves it, and 3 or an atom like it attacks. Protons on N, O, S and halogens are free to move, so the names are of the starting forms.", "total_charge": 0, "method": {"search": "A learned potential (OrbMol-v2), with a correction for the solvent that we fitted to DFT, searched at random for the complexes, intermediates and saddles, with protons passing directly or by way of the other molecules. It kept only paths on which the named etchant breaks the named bond, though a water may bind the centre too, and which leave the cluster's other bonds whole. So an attack by another of the molecules, on another bond or on a capping group may be faster. Most of that search ran on a quicker network that we taught to copy the potential, which then refined the lowest. All structures are closed shells, so no path by way of radicals, or of the solid's own electrons and holes, was searched.", "structures_and_vibrations": "B3LYP-D4 in PySCF, in a C-PCM continuum of water with SMD's radii (but at least 2 Å for metals), then converged the lowest candidates, followed each saddle downhill to both its ends by relaxations in short steps, and gave the vibrations, by differences of its forces. Its basis is def2-SVP on H to F, and def2-TZVP on heavier atoms without the main groups' f functions, with diffuse functions on N, chalcogens and halogens. Every structure, vibration and energy here is from DFT or beyond. ", "energies": "Final energies are single points by PySCF, in the def2-TZVPD basis with density fitting, in SMD's continuum of water at 25 °C, with SMD18's radii for Br and I and at least 2 Å for each metal. Elements past Kr have def2's scalar-relativistic core potentials, and there is no other relativity, no spin–orbit coupling and no counterpoise correction. The second continuum is C-PCM, with 1.2 times the van der Waals radii (1.32 Å for H, and at least 2.4 Å for metals) and no surface tensions. The values in a vacuum are on the same structures. There most ions with two or more negative charges don't bind their last electrons, which only the basis holds in. CCSD(T) is a composite estimate of its basis limit in a vacuum, with ωB97M-V's solvation energy added: Hartree–Fock in quadruple zeta, MP2's correlation extrapolated from triple and quadruple zeta (both by PySCF), and Psi4's DLPNO-CCSD(T) less its local MP2 in triple zeta, with its normal cut-offs, but for a tight one on pairs and looser ones on triples. The bases are jun-cc-pV(n+d)Z for H, B to F and Al to Cl, cc-pwCVnZ for the d block, and aug-cc-pwCVnZ less its highest diffuse shell for the heavier p block, with core potentials from Cu on. The d block's outer cores and the heavier p block's d shells are correlated, and other cores are frozen. On 14 small reactions of ours, the local approximation was 0.014 eV (0.6% of their mean size) from canonical CCSD(T) on average, and at most 0.04 eV (3%), and bound every complex a little too weakly.", "charges_and_bond_orders": "Charges, Wiberg's bond orders (both in intrinsic atomic orbitals) and frontier levels are ωB97M-V's in SMD. Atoms are numbered by their lines in that point's own structure, and angles are in degrees.", "free_energies": "A free energy adds to each method's energy the zero-point and thermal terms of a rigid rotor and harmonic oscillator, with Grimme's free-rotor entropy for soft modes, at 1 mol/L. Each state is the lowest arrangement that was found for it, with no symmetry number or entropy of conformers, so values are for one bond. Changes of conformer and of hydrogen bonds, the moves of protons away from an intermediate's centre or within the reactants' and products' complexes, and a metal's uptake of water are all taken to be fast.", "barriers_and_rates": "The barrier is the largest rise in free energy along the path, from the separate reactants, their complex, or any intermediate that is reached before that rise's top. B3LYP-D4, with estimated thermal terms, judges which minima off the path are so reached. But where such a minimum seemed deep enough to raise the barrier, and its way in lay within about 30 kJ/mol of that top, ωB97M-V at 25 °C settles it for all methods. Every method's barrier is along the path that is lowest by ωB97M-V, which needn't be its own lowest. Rates are Eyring's, with no tunnelling or recrossing. The continuum is that of pure water at 25 °C at every temperature, which is a rough stand-in for a hot or concentrated bath, and its own entropy is counted in the energy. Bringing molecules together costs a gas's entropy here, so a barrier from the separate reactants probably grows too fast with temperature, by roughly 15 kJ/mol in 100 K, and these rates give no reliable activation energy."}, "known_errors": "These calculations missed their check against measurements, in every method. On 31 measured rates of molecules in water, ωB97M-V's barriers are 13 kJ/mol (17%) off on average, which is over a hundredfold in rate. It orders 49 of 53 clearly different pairs of molecules' rates rightly, but its differences are about as far off as the measured ones are large. Against 19 etch rates of Si, Ge and their compounds, each taken as one site's barrier, it's 27 kJ/mol (30%) off, and orders only 16 of 21 clear pairs rightly, so it doesn't predict selectivities. Its 22 activation energies are 30 kJ/mol (51%) too low on average. No molecule tested an oxidation, fluoride's attack on Si, or any bond of Si or Ge but Si–O, and nothing tested HfO₂, ZrO₂, a low-k film or any III–V compound but AlN. For Si–N bonds, ωB97M-V's barriers are 38 kJ/mol (40%) too low on average against six etch rates of silicon nitride, and they wrongly make it faster than silica in dilute HF. Water's own path also runs in such a bath, so a barrier above water's doesn't mean that this etchant slows the step. In our own tests, three new searches in place of the one, with an earlier and less thorough way of following them up, moved 102 barriers by 4 kJ/mol (6%) on average, 13 of them by over 10, and by at most 26. Converging and vibrating the structures again in a triple-zeta basis on every atom moved 21 smaller cases' barriers by 1.2 kJ/mol (1.4%) on average, and by at most 4. The forces leave out the grid's response. Adding it, on a finer grid, moved 34 structures' free energies by 0.3 kJ/mol on average (0.4% of a typical barrier), and by at most 3.", "separate_reactants": {"about": "The zero of every level is the cluster alone at 1 mol/L, and the etchant together with its waters at 1 mol/L, each in the continuum.", "cluster": {"centre": "Si2", "centre's_charge": 1.79, "centre's_neighbours": [{"atoms": "Si2–N4", "group": "NH₂, which leaves", "length_ang": 1.707, "bond_order": 0.83, "charge": -1.06, "hydrogen_bonds_accepted": 0}, {"atoms": "Si2–N1", "group": "NH₂", "length_ang": 1.719, "bond_order": 0.8, "charge": -1.07, "hydrogen_bonds_accepted": 0, "angle_from_the_leaving_atom": 105}, {"atoms": "Si2–N3", "group": "NH₂", "length_ang": 1.716, "bond_order": 0.8, "charge": -1.06, "hydrogen_bonds_accepted": 0, "angle_from_the_leaving_atom": 106}, {"atoms": "Si2–O5", "group": "OH", "length_ang": 1.669, "bond_order": 0.7, "charge": -0.93, "hydrogen_bonds_accepted": 0, "angle_from_the_leaving_atom": 119}], "highest_filled_eV": -9.306, "lowest_empty_eV": 0.772}, "etchant_with_its_waters": {"molecules": "NH₃ + 4 H₂O", "highest_filled_eV": -10.638, "imaginary_modes_counted_as_real_per_cm": ["34i"]}}, "mechanism": "direct: no adduct of the new group was found to lie on the path", "lowest_path_found": [{"point": "the reactants' complex", "molecules": "SiH₇N₃O + NH₃ + 4 H₂O", "free_energy_at_25_C_kJ_per_mol": {"ωB97M-V": 18.9, "PBE0-D3(BJ)": 8.4, "r²SCAN-D4": 8.0, "LC-ωPBE-D3(BJ)": 16.1, "CCSD(T)": 22.0, "ωB97M-V in C-PCM": 26.8}, "energy_without_thermal_terms_by_ωB97M-V_kJ_per_mol": -45.4, "centre": "Si2", "centre's_charge": 1.79, "centre's_neighbours": [{"atoms": "Si2–N5", "group": "NH₂, which leaves", "length_ang": 1.73, "bond_order": 0.77, "charge": -1.03, "hydrogen_bonds_accepted": 1}, {"atoms": "Si2–N1", "group": "NH₂", "length_ang": 1.728, "bond_order": 0.78, "charge": -1.02, "hydrogen_bonds_accepted": 1, "angle_from_the_leaving_atom": 106}, {"atoms": "Si2–N3", "group": "NH₂", "length_ang": 1.734, "bond_order": 0.77, "charge": -1.02, "hydrogen_bonds_accepted": 1, "angle_from_the_leaving_atom": 105}, {"atoms": "Si2–O4", "group": "OH", "length_ang": 1.639, "bond_order": 0.77, "charge": -0.93, "hydrogen_bonds_accepted": 1, "angle_from_the_leaving_atom": 115}]}, {"point": "saddle 1", "what": "Between the two ends of its descents, Si2–O9 forms, Si2–N5 breaks and H25 moves from O9 to N7.", "unstable_mode_per_cm": "150i", "that_mode_mostly_changes": ["Si2–O9"], "free_energy_at_25_C_kJ_per_mol": {"ωB97M-V": 58.9, "PBE0-D3(BJ)": 55.4, "r²SCAN-D4": 48.5, "LC-ωPBE-D3(BJ)": 58.1, "CCSD(T)": 65.6, "ωB97M-V in C-PCM": 72.2}, "energy_without_thermal_terms_by_ωB97M-V_kJ_per_mol": -4.3, "centre": "Si2", "centre's_charge": 1.74, "centre's_neighbours": [{"atoms": "Si2–N5", "group": "NH₃, which leaves", "length_ang": 1.932, "bond_order": 0.46, "charge": -0.77, "hydrogen_bonds_accepted": 0}, {"atoms": "Si2–N1", "group": "NH₂", "length_ang": 1.748, "bond_order": 0.74, "charge": -1.01, "hydrogen_bonds_accepted": 1, "angle_from_the_leaving_atom": 93}, {"atoms": "Si2–N3", "group": "NH₂", "length_ang": 1.723, "bond_order": 0.81, "charge": -1.05, "hydrogen_bonds_accepted": 0, "angle_from_the_leaving_atom": 94}, {"atoms": "Si2–O4", "group": "O", "length_ang": 1.589, "bond_order": 0.96, "charge": -1.08, "hydrogen_bonds_accepted": 2, "angle_from_the_leaving_atom": 100}, {"atoms": "Si2–O9", "group": "OH₂", "length_ang": 2.358, "bond_order": 0.19, "charge": -0.77, "hydrogen_bonds_accepted": 0, "angle_from_the_leaving_atom": 174}]}, {"point": "the products' complex", "molecules": "SiH₆N₂O₂ + 2 NH₃ + 3 H₂O", "free_energy_at_25_C_kJ_per_mol": {"ωB97M-V": -33.8, "PBE0-D3(BJ)": -43.5, "r²SCAN-D4": -48.6, "LC-ωPBE-D3(BJ)": -35.8, "CCSD(T)": -31.0, "ωB97M-V in C-PCM": -28.1}, "energy_without_thermal_terms_by_ωB97M-V_kJ_per_mol": -90.6, "centre": "Si2", "centre's_charge": 1.84, "centre's_neighbours": [{"atoms": "Si2–N5", "group": "NH₃, which leaves", "length_ang": 3.728, "bond_order": 0, "charge": -0.82, "hydrogen_bonds_accepted": 1}, {"atoms": "Si2–N1", "group": "NH₂", "length_ang": 1.735, "bond_order": 0.75, "charge": -1.02, "hydrogen_bonds_accepted": 1}, {"atoms": "Si2–N3", "group": "NH₂", "length_ang": 1.734, "bond_order": 0.75, "charge": -1.03, "hydrogen_bonds_accepted": 1}, {"atoms": "Si2–O4", "group": "OH", "length_ang": 1.63, "bond_order": 0.79, "charge": -0.96, "hydrogen_bonds_accepted": 0}, {"atoms": "Si2–O10", "group": "OH", "length_ang": 1.639, "bond_order": 0.76, "charge": -0.92, "hydrogen_bonds_accepted": 1}], "imaginary_modes_counted_as_real_per_cm": ["47i"]}], "barrier": {"at_25_C_kJ_per_mol": {"ωB97M-V": 58.9, "PBE0-D3(BJ)": 55.4, "r²SCAN-D4": 48.5, "LC-ωPBE-D3(BJ)": 58.1, "CCSD(T)": 65.6, "ωB97M-V in C-PCM": 72.2}, "range_over_the_methods_kJ_per_mol": 23.7, "that_range_as_percent_of_ωB97M-V's_barrier": 40, "by_ωB97M-V_it_runs": "from the separate reactants to saddle 1", "its_parts_by_ωB97M-V_kJ_per_mol": {"energy_in_a_vacuum": 34.9, "the_continuum": -39.2, "zero_point_energy": 13.3, "thermal_enthalpy": -1.3, "minus_T_times_entropy": 51.2}, "the_same_rise_by_the_structures'_B3LYP-D4_kJ_per_mol": 57.4}, "rates": [{"celsius": 25, "barrier_by_ωB97M-V_kJ_per_mol": 58.9, "log10_of_the_rate_per_second_with_1_mol_per_L_of_etchant": {"ωB97M-V": 2.5, "PBE0-D3(BJ)": 3.1, "r²SCAN-D4": 4.3, "LC-ωPBE-D3(BJ)": 2.6, "CCSD(T)": 1.3, "ωB97M-V in C-PCM": 0.1}, "log10_of_the_dilute_rate_constant_from_the_separate_reactants_by_ωB97M-V_L_per_mol_s": 2.5}, {"celsius": 80, "barrier_by_ωB97M-V_kJ_per_mol": 69.1, "log10_of_the_rate_per_second_with_1_mol_per_L_of_etchant": {"ωB97M-V": 2.6, "PBE0-D3(BJ)": 3.2, "r²SCAN-D4": 4.2, "LC-ωPBE-D3(BJ)": 2.8, "CCSD(T)": 1.7, "ωB97M-V in C-PCM": 0.7}}], "another_path": {"mechanism": "associative: the centre takes a new group, and the bond breaks afterwards", "points": ["the reactants' complex", {"point": "saddle 2", "what": "Between the two ends of its descents, Si2–O9 forms.", "unstable_mode_per_cm": "152i", "that_mode_mostly_changes": ["Si2–O9"], "free_energy_at_25_C_kJ_per_mol": {"ωB97M-V": 61.2, "PBE0-D3(BJ)": 57.2, "r²SCAN-D4": 48.7, "LC-ωPBE-D3(BJ)": 60.7, "CCSD(T)": 69.2, "ωB97M-V in C-PCM": 73.3}, "energy_without_thermal_terms_by_ωB97M-V_kJ_per_mol": -12.0, "centre": "Si2", "centre's_charge": 1.74, "centre's_neighbours": [{"atoms": "Si2–N5", "group": "NH₃, which leaves", "length_ang": 1.934, "bond_order": 0.46, "charge": -0.77, "hydrogen_bonds_accepted": 0}, {"atoms": "Si2–N1", "group": "NH₂", "length_ang": 1.747, "bond_order": 0.74, "charge": -1.01, "hydrogen_bonds_accepted": 1, "angle_from_the_leaving_atom": 93}, {"atoms": "Si2–N3", "group": "NH₂", "length_ang": 1.725, "bond_order": 0.8, "charge": -1.05, "hydrogen_bonds_accepted": 0, "angle_from_the_leaving_atom": 94}, {"atoms": "Si2–O4", "group": "O", "length_ang": 1.595, "bond_order": 0.95, "charge": -1.08, "hydrogen_bonds_accepted": 2, "angle_from_the_leaving_atom": 98}, {"atoms": "Si2–O9", "group": "OH₂", "length_ang": 2.325, "bond_order": 0.21, "charge": -0.77, "hydrogen_bonds_accepted": 0, "angle_from_the_leaving_atom": 174}]}, {"point": "intermediate 1", "what": "an adduct", "molecules": "SiH₉N₃O₂ + NH₃ + 3 H₂O", "free_energy_at_25_C_kJ_per_mol": {"ωB97M-V": 53.7, "PBE0-D3(BJ)": 46.3, "r²SCAN-D4": 36.4, "LC-ωPBE-D3(BJ)": 48.7, "CCSD(T)": 60.1, "ωB97M-V in C-PCM": 67.1}, "energy_without_thermal_terms_by_ωB97M-V_kJ_per_mol": -12.2, "centre": "Si2", "centre's_charge": 1.73, "centre's_neighbours": [{"atoms": "Si2–N5", "group": "NH₃, which leaves", "length_ang": 2.012, "bond_order": 0.4, "charge": -0.77, "hydrogen_bonds_accepted": 0}, {"atoms": "Si2–N1", "group": "NH₂", "length_ang": 1.765, "bond_order": 0.71, "charge": -1.01, "hydrogen_bonds_accepted": 1, "angle_from_the_leaving_atom": 89}, {"atoms": "Si2–N3", "group": "NH₂", "length_ang": 1.732, "bond_order": 0.79, "charge": -1.05, "hydrogen_bonds_accepted": 0, "angle_from_the_leaving_atom": 89}, {"atoms": "Si2–O4", "group": "O", "length_ang": 1.607, "bond_order": 0.89, "charge": -1.09, "hydrogen_bonds_accepted": 2, "angle_from_the_leaving_atom": 93}, {"atoms": "Si2–O9", "group": "OH₂", "length_ang": 1.949, "bond_order": 0.37, "charge": -0.73, "hydrogen_bonds_accepted": 0, "angle_from_the_leaving_atom": 176}]}, {"point": "saddle 3", "what": "Between the two ends of its descents, H19 moves from O6 to N7.", "unstable_mode_per_cm": "668i", "that_mode_mostly_changes": ["N7–H19", "O6–H19"], "free_energy_at_25_C_kJ_per_mol": {"ωB97M-V": 42.3, "PBE0-D3(BJ)": 34.1, "r²SCAN-D4": 22.6, "LC-ωPBE-D3(BJ)": 34.2, "CCSD(T)": 49.8, "ωB97M-V in C-PCM": 49.9}, "energy_without_thermal_terms_by_ωB97M-V_kJ_per_mol": -8.7, "note": "By ωB97M-V, with the thermal terms, it lies under a neighbouring minimum, and so is no barrier from that side.", "centre": "Si2", "centre's_charge": 1.73, "centre's_neighbours": [{"atoms": "Si2–N5", "group": "NH₃, which leaves", "length_ang": 2.057, "bond_order": 0.37, "charge": -0.76, "hydrogen_bonds_accepted": 0}, {"atoms": "Si2–N1", "group": "NH₂", "length_ang": 1.738, "bond_order": 0.78, "charge": -1.05, "hydrogen_bonds_accepted": 0, "angle_from_the_leaving_atom": 87}, {"atoms": "Si2–N3", "group": "NH₂", "length_ang": 1.743, "bond_order": 0.77, "charge": -1.05, "hydrogen_bonds_accepted": 0, "angle_from_the_leaving_atom": 87}, {"atoms": "Si2–O4", "group": "O", "length_ang": 1.63, "bond_order": 0.81, "charge": -1.04, "hydrogen_bonds_accepted": 3, "angle_from_the_leaving_atom": 90}, {"atoms": "Si2–O6", "group": "OH₂", "length_ang": 1.864, "bond_order": 0.44, "charge": -0.78, "hydrogen_bonds_accepted": 0, "angle_from_the_leaving_atom": 175}], "other_changing_bonds": [{"atoms": "O6–H19", "length_ang": 1.173, "bond_order": 0.46}, {"atoms": "N7–H19", "length_ang": 1.332, "bond_order": 0.4}]}, {"point": "intermediate 2", "what": "an adduct", "molecules": "SiH₈N₃O₂⁻ + NH₄⁺ + 3 H₂O", "free_energy_at_25_C_kJ_per_mol": {"ωB97M-V": 42.9, "PBE0-D3(BJ)": 35.8, "r²SCAN-D4": 25.5, "LC-ωPBE-D3(BJ)": 38.8, "CCSD(T)": 49.1, "ωB97M-V in C-PCM": 54.6}, "energy_without_thermal_terms_by_ωB97M-V_kJ_per_mol": -30.6, "centre": "Si2", "centre's_charge": 1.74, "centre's_neighbours": [{"atoms": "Si2–N5", "group": "NH₃, which leaves", "length_ang": 2.181, "bond_order": 0.3, "charge": -0.78, "hydrogen_bonds_accepted": 0}, {"atoms": "Si2–N1", "group": "NH₂", "length_ang": 1.774, "bond_order": 0.7, "charge": -1.01, "hydrogen_bonds_accepted": 1, "angle_from_the_leaving_atom": 84}, {"atoms": "Si2–N3", "group": "NH₂", "length_ang": 1.743, "bond_order": 0.78, "charge": -1.05, "hydrogen_bonds_accepted": 0, "angle_from_the_leaving_atom": 85}, {"atoms": "Si2–O4", "group": "O", "length_ang": 1.621, "bond_order": 0.85, "charge": -1.08, "hydrogen_bonds_accepted": 2, "angle_from_the_leaving_atom": 87}, {"atoms": "Si2–O9", "group": "OH", "length_ang": 1.779, "bond_order": 0.54, "charge": -0.9, "hydrogen_bonds_accepted": 1, "angle_from_the_leaving_atom": 177}]}, {"point": "saddle 4", "what": "Between the two ends of its descents, Si2–N5 breaks.", "unstable_mode_per_cm": "92i", "that_mode_mostly_changes": ["Si2–N5"], "free_energy_at_25_C_kJ_per_mol": {"ωB97M-V": 41.5, "PBE0-D3(BJ)": 35.3, "r²SCAN-D4": 25.9, "LC-ωPBE-D3(BJ)": 39.1, "CCSD(T)": 48.2, "ωB97M-V in C-PCM": 50.9}, "energy_without_thermal_terms_by_ωB97M-V_kJ_per_mol": -28.5, "note": "By ωB97M-V, with the thermal terms, it lies under a neighbouring minimum, and so is no barrier from that side.", "centre": "Si2", "centre's_charge": 1.75, "centre's_neighbours": [{"atoms": "Si2–N5", "group": "NH₃, which leaves", "length_ang": 2.312, "bond_order": 0.24, "charge": -0.79, "hydrogen_bonds_accepted": 0}, {"atoms": "Si2–N1", "group": "NH₂", "length_ang": 1.769, "bond_order": 0.7, "charge": -1.01, "hydrogen_bonds_accepted": 1, "angle_from_the_leaving_atom": 82}, {"atoms": "Si2–N3", "group": "NH₂", "length_ang": 1.739, "bond_order": 0.78, "charge": -1.05, "hydrogen_bonds_accepted": 0, "angle_from_the_leaving_atom": 83}, {"atoms": "Si2–O4", "group": "O", "length_ang": 1.614, "bond_order": 0.87, "charge": -1.07, "hydrogen_bonds_accepted": 2, "angle_from_the_leaving_atom": 86}, {"atoms": "Si2–O9", "group": "OH", "length_ang": 1.761, "bond_order": 0.56, "charge": -0.9, "hydrogen_bonds_accepted": 1, "angle_from_the_leaving_atom": 176}]}, "the products' complex"], "barrier_at_25_C_kJ_per_mol": {"ωB97M-V": 61.2, "PBE0-D3(BJ)": 57.2, "r²SCAN-D4": 48.7, "LC-ωPBE-D3(BJ)": 60.7, "CCSD(T)": 69.2, "ωB97M-V in C-PCM": 73.3}}, "net_reaction": {"about": "That bond's reaction with the neutral reagent, between separate molecules in the continuum with no explicit water, each at 1 mol/L but for water, which is pure. Against eight measured equilibria, ωB97M-V's net reactions are 28 kJ/mol (109%) too favourable for the four in which HF replaces a borate's OH, and 6 (47%) off on average for the rest.", "smiles": "N[Si](N)(N)O + O >> N + N[Si](N)(O)O", "free_energy_at_25_C_kJ_per_mol": {"ωB97M-V": -50.6, "PBE0-D3(BJ)": -48.2, "r²SCAN-D4": -52.9, "LC-ωPBE-D3(BJ)": -48.1, "CCSD(T)": -50.1, "ωB97M-V in C-PCM": -55.1}, "energy_without_thermal_terms_by_ωB97M-V_kJ_per_mol": -40.5}, "other_saddles_or_held_points": {"about": "These are the structures' own B3LYP-D4 energies, with no thermal terms, above the reactants' complex. None is on the paths above.", "list": [{"between": ["the products' complex", "an adduct"], "is_a_saddle": true, "energy_kJ_per_mol": -2.1, "changing_bonds_ang": ["Si–N 2.63"]}, {"between": ["an adduct", "an adduct"], "is_a_saddle": true, "energy_kJ_per_mol": 45.6, "changing_bonds_ang": ["N–H 1.33", "N–H 1.27"]}, {"between": ["an adduct", "an adduct"], "is_a_saddle": true, "energy_kJ_per_mol": 55.2, "changing_bonds_ang": ["Si–O 1.97", "N–H 1.36", "O–H 1.16"]}]}, "starts_in_the_search": 9093, "series": ["Si–NH₂, with NH₂ or OH on the centre, in which what changes is the number of OH groups on the centre", "Si(NH₂)₂(OH)–NH₂ with each etchant"], "structures_ang": {"the separate cluster": ["N 0.001 1.604 -0.238", "Si 0.127 -0.075 0.105", "N -1.036 -0.932 1.031", "N 0.137 -0.829 -1.426", "O 1.470 -0.211 1.086", "H -0.708 1.931 -0.892", "H 0.132 2.283 0.509", "H -1.070 -0.804 2.040", "H -1.974 -1.060 0.658", "H 0.073 -1.840 -1.516", "H 0.624 -0.414 -2.216", "H 2.225 0.349 0.857"], "the reactants' complex": ["N 1.636 1.576 -1.411", "Si 1.052 0.613 -0.100", "N 2.062 0.235 1.257", "O 0.679 -0.816 -0.811", "N -0.288 1.479 0.568", "O -2.690 -0.003 0.203", "N -0.156 -2.776 0.761", "O 0.457 -0.950 3.301", "O -1.666 -0.650 -2.329", "O -0.670 1.894 -3.147", "H 1.940 2.525 -1.190", "H 2.324 1.146 -2.031", "H 2.461 1.024 1.768", "H 2.801 -0.452 1.096", "H 0.374 -1.598 -0.210", "H -0.597 2.323 0.086", "H -1.128 1.047 -2.954", "H -1.859 0.518 0.371", "H -3.409 0.643 0.279", "H 0.386 -3.643 0.730", "H -0.098 -2.415 1.720", "H -1.132 -3.028 0.589", "H 1.010 -0.530 2.592", "H -0.343 -0.406 3.339", "H -0.780 -0.795 -1.928", "H -2.210 -0.439 -1.538", "H 0.141 1.840 -2.585", "H -0.298 1.639 1.575"], "saddle 1": ["N -0.537 -0.803 -1.500", "Si -1.039 -0.397 0.124", "N -2.724 -0.189 0.422", "O 0.069 0.192 1.098", "N -1.025 -2.240 0.702", "O 2.283 -1.145 -1.566", "N 1.232 2.456 -1.587", "O 0.241 -0.759 3.545", "O -1.246 1.787 -0.741", "O 2.578 0.592 0.619", "H -0.658 -0.077 -2.203", "H -0.932 -1.667 -1.875", "H -3.183 -0.771 1.120", "H -3.107 0.752 0.443", "H 1.443 2.062 -2.507", "H -0.096 -2.654 0.568", "H 3.060 0.263 1.392", "H 1.293 -1.063 -1.567", "H 2.544 -0.568 -0.814", "H 1.897 2.043 -0.928", "H -1.694 -2.847 0.214", "H 1.440 3.456 -1.641", "H -0.190 -0.114 4.123", "H 0.156 -0.373 2.618", "H -0.329 2.075 -1.080", "H -1.838 1.873 -1.504", "H 1.594 0.432 0.823", "H -1.230 -2.318 1.704"], "the products' complex": ["N -0.022 1.680 1.890", "Si -0.498 0.780 0.485", "N -1.626 1.496 -0.619", "O -1.186 -0.571 1.085", "N -2.383 -2.235 -0.636", "O -1.832 -0.123 -2.987", "N 3.222 0.196 0.732", "O 1.487 0.067 3.665", "O 0.803 -1.089 -2.599", "O 0.855 0.556 -0.412", "H -0.777 1.938 2.528", "H 0.541 2.513 1.714", "H -1.340 2.379 -1.046", "H -2.579 1.604 -0.271", "H -1.653 -1.215 0.442", "H -1.883 -3.118 -0.768", "H -3.352 -2.474 -0.414", "H -1.814 0.446 -2.176", "H -0.934 -0.516 -2.996", "H 3.970 0.114 0.040", "H 3.475 0.969 1.352", "H 3.249 -0.654 1.301", "H 0.977 0.618 3.012", "H 1.599 -0.787 3.222", "H 1.447 -0.753 -3.240", "H 0.877 -0.484 -1.819", "H 1.764 0.416 0.054", "H -2.387 -1.752 -1.540"], "saddle 2": ["N -0.320 -1.389 -1.043", "Si -0.983 -0.747 0.440", "N -2.698 -0.583 0.537", "O -0.015 0.028 1.443", "N -0.965 -2.466 1.327", "O 2.519 -1.297 -0.986", "N 1.183 1.598 -2.156", "O -0.761 2.522 1.704", "O -1.144 1.208 -0.807", "O 2.479 0.637 1.043", "H -0.501 -0.848 -1.886", "H -0.560 -2.361 -1.244", "H -3.179 -0.931 1.365", "H -3.130 0.278 0.216", "H 1.076 1.786 -3.155", "H -1.547 -3.184 0.881", "H 2.483 1.524 0.655", "H 1.530 -1.377 -1.019", "H 2.655 -0.613 -0.293", "H 1.756 0.754 -2.068", "H -1.289 -2.383 2.296", "H 1.733 2.368 -1.769", "H 0.036 3.073 1.695", "H -0.426 1.568 1.685", "H -1.136 1.890 -0.104", "H -0.282 1.373 -1.318", "H 1.499 0.413 1.183", "H -0.012 -2.841 1.378"], "intermediate 1": ["N -0.612 -1.150 -1.381", "Si -0.916 -0.665 0.288", "N -2.515 -0.704 0.952", "O 0.327 -0.161 1.173", "N -0.656 -2.578 0.851", "O 2.140 -0.932 -2.011", "N 0.826 2.417 -1.088", "O 0.109 2.045 2.547", "O -1.273 1.151 -0.325", "O 2.705 0.378 0.384", "H -1.010 -0.553 -2.105", "H -0.817 -2.117 -1.629", "H -3.172 0.054 0.792", "H -2.999 -1.573 1.154", "H 0.824 3.403 -0.818", "H -1.323 -3.256 0.467", "H 3.321 -0.017 1.016", "H 1.171 -1.025 -1.803", "H 2.489 -0.487 -1.207", "H 0.968 2.383 -2.100", "H -0.709 -2.653 1.870", "H 1.642 1.979 -0.650", "H -0.364 2.672 1.982", "H 0.162 1.195 1.995", "H -0.399 1.696 -0.662", "H -1.965 1.266 -0.995", "H 1.765 0.132 0.715", "H 0.280 -2.900 0.589"], "saddle 3": ["N 1.989 0.289 -0.664", "Si 0.326 -0.108 -0.351", "N -0.109 -1.781 -0.124", "O -0.843 1.026 -0.395", "N 0.121 -0.424 -2.373", "O 0.659 0.090 1.472", "N 1.807 -1.689 2.811", "O -0.484 3.055 -2.008", "O -3.127 0.292 -1.466", "O -1.669 1.610 1.976", "H 2.524 0.784 0.043", "H 2.336 0.498 -1.596", "H -0.407 -2.094 0.796", "H -0.599 -2.302 -0.846", "H 0.735 -1.145 -2.762", "H -0.841 -0.691 -2.601", "H 0.304 0.439 -2.891", "H -0.100 0.481 1.952", "H 1.179 -0.745 2.111", "H 2.247 -1.310 3.653", "H 2.542 -2.128 2.250", "H 1.163 -2.429 3.105", "H -0.598 2.276 -1.371", "H 0.346 3.474 -1.737", "H -2.246 0.553 -1.046", "H -3.343 -0.564 -1.071", "H -2.487 1.116 2.130", "H -1.425 1.428 1.001"], "intermediate 2": ["N -0.645 -1.165 -1.451", "Si -0.991 -0.542 0.173", "N -2.588 -0.777 0.828", "O 0.266 -0.145 1.117", "N -0.650 -2.611 0.772", "O 2.120 -1.284 -1.927", "N 0.965 2.454 -0.926", "O 0.073 2.079 2.458", "O -1.324 1.110 -0.400", "O 2.545 0.447 0.225", "H -0.989 -0.582 -2.214", "H -0.909 -2.128 -1.652", "H -3.143 0.047 1.046", "H -2.807 -1.533 1.471", "H 0.977 3.367 -0.461", "H -1.300 -3.315 0.411", "H 3.164 0.532 0.964", "H 1.134 -1.248 -1.769", "H 2.472 -0.727 -1.201", "H 1.129 2.589 -1.928", "H -0.673 -2.678 1.792", "H 1.711 1.842 -0.522", "H -0.561 2.634 1.982", "H 0.113 1.217 1.917", "H 0.026 1.975 -0.767", "H -2.029 1.180 -1.058", "H 1.624 0.157 0.631", "H 0.289 -2.895 0.486"], "saddle 4": ["N -0.619 -0.861 -1.546", "Si -1.045 -0.095 -0.010", "N -2.706 -0.154 0.503", "O 0.152 0.137 1.049", "N -1.027 -2.288 0.721", "O 2.171 -1.135 -1.752", "N 1.353 2.428 -1.389", "O -0.071 -0.685 3.494", "O -1.121 1.537 -0.669", "O 2.528 0.656 0.399", "H -0.861 -0.312 -2.371", "H -0.935 -1.816 -1.701", "H -3.042 -0.867 1.144", "H -3.174 0.731 0.682", "H 1.582 2.189 -2.359", "H -0.103 -2.683 0.535", "H 3.055 0.833 1.190", "H 1.179 -1.042 -1.681", "H 2.498 -0.585 -1.012", "H 1.975 1.893 -0.737", "H -1.716 -2.937 0.331", "H 1.478 3.435 -1.254", "H -0.518 0.025 3.977", "H -0.006 -0.349 2.534", "H 0.352 2.146 -1.172", "H -1.789 1.663 -1.358", "H 1.555 0.432 0.716", "H -1.145 -2.297 1.736"]}, "run_times": ["search by a learned potential (OrbMol-v2) plus a model of solvation (28 atoms): 1,100 s on 32 vCPUs (AMD EPYC).", "convergence of saddles, with the descents to their ends, by B3LYP-D4 in C-PCM water, in PySCF, 9 runs (28 atoms): 287 to 1,262 s each on 8 vCPUs (AMD EPYC, Intel Xeon).", "relaxation of the lowest candidates by B3LYP-D4 in C-PCM water, in PySCF, 5 runs (28 atoms): 46 to 623 s each on 8 vCPUs (AMD EPYC, Intel Xeon).", "vibrations by B3LYP-D4 in C-PCM water, in PySCF, 8 runs (28 atoms): 696 to 1,066 s each on 16 vCPUs (AMD EPYC, Intel Xeon).", "def2-TZVPD single points in PySCF, in four functionals in SMD water, and in ωB97M-V also in C-PCM and a vacuum, 14 runs (3 to 28 atoms): 14 to 1,643 s each on 4 vCPUs (AMD EPYC, Intel Xeon).", "search by a learned potential (OrbMol-v2) plus a model of solvation, 3 runs (11 to 16 atoms): 59 to 433 s each on 16 vCPUs (AMD EPYC, Intel Xeon).", "relaxation of the lowest candidates by B3LYP-D4 in C-PCM water, in PySCF, 5 runs (3 to 16 atoms): 17 to 155 s each on 4 vCPUs (AMD EPYC, Intel Xeon).", "vibrations by B3LYP-D4 in C-PCM water, in PySCF, 5 runs (3 to 16 atoms): 7 to 267 s each on 4 vCPUs (AMD EPYC).", "search by a learned potential (OrbMol-v2) plus a model of solvation, 2 runs (3 to 4 atoms): 10 to 14 s each on 4 vCPUs (AMD EPYC)."]}